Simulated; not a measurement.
{"formula": "Sc4Zr", "space_group": "I4/m", "property": "a calculation that gave no result", "of": {"calculation": "magnetocrystalline anisotropy", "settings": {"functional": "r2SCAN", "self-consistent": false}}, "method": {"name": "magnetocrystalline anisotropy, for the crystal as relaxed in r²SCAN", "program": "dft"}, "caution": "The crystal's structure or ground state is in some doubt; see the notes after the results.", "structure": {"cell": {"a": 7.298, "c": 4.593}, "sites": [["Sc", "8h", 0.2059, 0.3979, 0], ["Zr", "2a", 0, 0, 0]], "relaxed_in": "r²SCAN", "starting_structure": "a calculated one from the Alexandria database"}, "ground_state": {"method": "r²SCAN", "program": "dft", "energy_above_hull_meV_per_atom": 75, "magnetic_order": "ferrimagnetic", "kind_of_order_is_decided_in_this_method": false}, "notes_on_the_results": {"notes": ["The anisotropy is not settled, since the spins' response to spin–orbit coupling could not be solved.", "The remaining notes are on the crystal's structure and ground state.", "The magnetic order is undecided, since the lowest states are too close to rank with confidence. DFT often gives a metal weak moments that the real one lacks, so this one's may not be real."]}, "run_times": {"this_calculation": ["r²SCAN single point with force-theorem magnetic anisotropy, stopped by an error, 2 runs (5 atoms, 375 k-points, spin-polarised): 22 to 52 s each on 16 vCPUs (AMD EPYC)."]}}